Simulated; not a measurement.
{"formula": "VAu6In", "space_group": "P4/mmm", "property": "band gap", "method": {"name": "HSE06, without phonons or spin–orbit coupling", "program": "dft", "known_error": "In our tests HSE06 closed several narrow gaps, of up to 0.3 eV, and an optical one of 0.75 eV. A zero can also be false where the real crystal has a lower symmetry."}, "notes": ["The remaining notes are on the crystal's structure and ground state.", "r²SCAN can give a metal moments that are too large, or that the real one lacks, and can choose the wrong order."], "structure": {"cell": {"a": 4.163, "c": 8.213}, "sites": [["V", "1a", 0, 0, 0], ["Au", "1c", 0.5, 0.5, 0], ["Au", "1d", 0.5, 0.5, 0.5], ["Au", "4i", 0, 0.5, 0.2403], ["In", "1b", 0, 0, 0.5]], "relaxed_in": "r²SCAN", "starting_structure": "a calculated one from the Alexandria database"}, "values": {"band_gap_eV": 0.0}, "ground_state": {"method": "r²SCAN", "program": "dft", "energy_above_hull_meV_per_atom": 64, "band_gap_eV": 0.0, "band_gap_with_spin_orbit_eV": 0.0, "magnetic_order": "antiferromagnetic"}, "run_times": {"this_property": ["HSE06 single point with band energies (16 atoms, 64 k-points, bands at 6 k-points, spin-polarised): 7.4 min on 32 vCPUs (Intel Xeon).", "HSE06 single point (16 atoms, 64 k-points, spin-polarised): 4.6 min on 16 vCPUs (AMD EPYC).", "Together these used 5.2 vCPU-hours."]}}